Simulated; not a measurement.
{"formula": "SrCaZnN2", "space_group": "I4mm", "property": "effective masses", "method": {"name": "r²SCAN without spin–orbit coupling or phonons, as the bare bands' conductivity masses, averaged over each edge's carriers at 300 K", "program": "The DFT code and BoltzTraP2 26.3.1", "known_error": "In our tests against HSE06 with spin–orbit coupling, r²SCAN's mean masses were 8% off for the electrons of 12 semiconductors and 13% off for the holes of nine, which were mostly too light."}, "notes": ["A carrier's mass is the harmonic mean over directions.", "The distance to the next band is the least at one k-point, among the states within 0.1 eV of the edge.", "Coordinates of k are in the reciprocal axes of the conventional cell.", "The remaining notes are on the crystal's structure and ground state.", "The gap in r²SCAN is typically 20 to 30% too narrow, by our tests."], "values": {"electron_mass_mₑ": 0.99, "electron_masses_by_direction_mₑ": {"in the ab plane": 0.96, "along c": 1.1}, "electron_density_of_states_mass_mₑ": 1.3, "effective_density_of_conduction_states_at_300_K_per_cm3": 3.7e+19, "conduction_bottom_at": "Γ", "distance_to_the_next_conduction_band_eV": 1.39, "hole_mass_mₑ": 1.1, "hole_masses_by_direction_mₑ": {"in the ab plane": 0.74, "along c": 17}, "hole_density_of_states_mass_mₑ": 3.0, "effective_density_of_valence_states_at_300_K_per_cm3": 1.3e+20, "valence_top_at": "zone-boundary point k = (0, 0, 1)", "distance_to_the_next_valence_band_eV": 0.0}, "structure": {"cell": {"a": 3.733, "c": 12.611}, "sites": [["Sr", "2a", 0, 0, 0], ["Ca", "2a", 0, 0, 0.322], ["Zn", "2a", 0, 0, 0.658], ["N", "2a", 0, 0, 0.5134], ["N", "2a", 0, 0, 0.802]], "relaxed_in": "r²SCAN", "starting_structure": "a calculated one from the Open Quantum Materials Database"}, "ground_state": {"method": "r²SCAN", "program": "dft", "energy_above_hull_meV_per_atom": 33, "magnetic_order": "none"}, "notes_on_the_results": {"notes": ["Two bands meet at the valence top, to within 5 meV."]}, "run_times": {"this_property": ["r²SCAN single point with band energies, 7 runs (5 atoms, 100 k-points): from 5 s (bands at 1 k-point) to 11 s (bands at 320 k-points) on 4 vCPUs (AMD EPYC), summing to 65 s.", "BoltzTraP2, band interpolation and Boltzmann transport (5 atoms, 3 bands, 799 irreducible k-points): 41 s on 4 vCPUs (AMD EPYC).", "Together these used 7.1 vCPU-minutes."]}}